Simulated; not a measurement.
{"formula": "NbVS2", "space_group": "Pnma", "property": "magnetic ordering temperature, exchange couplings and magnons", "method": {"name": "r²SCAN linear response, with a classical Monte Carlo", "program": "The DFT code and UppASD 6.0.2"}, "notes": ["The spins are turned slightly, with all the electrons free to relax, and the energy is mapped on E = −Σ J e·e over pairs of unit vectors, so a positive J favours parallel spins.", "The model leaves out anisotropy, which can hold a collinear order against a small gain.", "The Curie–Weiss temperature is much rougher than an ordering temperature, and can have the wrong sign where couplings compete.", "A coupling's neighbours are the number of such pairs that an atom of its first site has, on average.", "The remaining notes are on the crystal's structure and ground state.", "Without a U, r²SCAN can turn an insulating sulfide or selenide with moments into a metal, as r²SCAN did GaV₄S₈ in our tests, though most such metals had no gap in HSE06 either.", "r²SCAN can give a metal moments that are too large, or that the real one lacks, and can choose the wrong order."], "caution": "Some of these results are doubtful; see the notes after them.", "structure": {"cell": {"a": 5.674, "b": 3.249, "c": 13.756}, "sites": [["Nb", "4c", 0.0959, 0.25, 0.1905], ["V", "4c", 0.0664, 0.25, 0.4119], ["S", "4c", 0.2445, 0.25, 0.5653], ["S", "4c", 0.2408, 0.25, 0.8136]], "relaxed_in": "r²SCAN", "starting_structure": "a calculated one from the Alexandria database"}, "values": {"neel_temperature_K": null, "mean_field_temperature_K": null, "curie_weiss_temperature_K": -1240, "model_keeps_the_order": false, "magnon_bandwidth_meV": null, "mean_spins_with_what_they_induce_μB": {"V": 1.03}, "chief_couplings": [{"pair": "V–V", "distance_Å": 3.01, "neighbours": 2, "spins": "opposed", "J_meV": -72.6}, {"pair": "V–V", "distance_Å": 3.25, "neighbours": 2, "spins": "parallel", "J_meV": -47.4}, {"pair": "V–V", "distance_Å": 5.28, "neighbours": 2, "spins": "parallel", "J_meV": 2.8}, {"pair": "V–V", "distance_Å": 5.49, "neighbours": 2, "spins": "opposed", "J_meV": -12.0}, {"pair": "V–V", "distance_Å": 5.67, "neighbours": 2, "spins": "parallel", "J_meV": -8.0}, {"pair": "V–V", "distance_Å": 5.72, "neighbours": 2, "spins": "opposed", "J_meV": -8.3}]}, "ground_state": {"method": "r²SCAN", "program": "dft", "energy_above_hull_meV_per_atom": 153, "magnetic_order": "antiferromagnetic"}, "notes_on_the_results": {"notes": ["The state that began with all its spins parallel has lost its moments, and lies 65 meV per spin above this order in r²SCAN, which is far less than parallel spins do in the model. So its spins don't follow the model, and none of these values can be relied on.", "In this calculation it is a metal. The moment on Nb (0.26 μB) counts as induced, and not as a spin. Induced moments are by Hirshfeld's partitioning.", "All of one atom's couplings add up to: V +80.0 meV. In such a sum each counts as positive where it favours this order. The model fades them out between 12 and 24 Å, and each sum is of the faded ones, though the chief couplings are given whole. In the model, parallel spins lie 201 meV per spin above this order, with the structure held.", "Cooled in UppASD, the model ends in a spiral or canted state, 18 meV per spin below this order. That gain is 31.5% of the cooled state's energy. In that state the V–V pairs at 3.01 Å that are opposed in this order have a mean cosine of −0.20, and the V–V pairs at 3.25 Å that are parallel in this order have a mean cosine of −0.92.", "In a classical Monte Carlo (UppASD) the cooled state orders at 123 K, against 449 K in mean field. Since that state isn't the collinear order that was calculated, neither of its temperatures is given as a value. Couplings from small turns may not hold so far from the calculated order, so they suggest only that turning some spins would lower it. Moments this small change their size as they turn, which the model leaves out, so the temperatures may be wrong by a factor of two or more.", "The response is on a k-mesh of 420 points, with a smearing of 0.1 eV.", "A metal's distant couplings converge slowly. In our test on 142 metals of up to 16 atoms, by the force theorem, a k-mesh 1.5 times as fine, with the couplings faded out by 36 Å, changed the mean-field temperature by a median 1%. It changed those stiffnesses and magnon speeds that we would give as values by a median 3%, and one in ten by over 14%, and it reversed the order's stability against small turns in 9 of the metals."]}, "run_times": {"this_property": ["r²SCAN single point (16 atoms, 56 k-points, spin-polarised, light settings): 28 s on 4 vCPUs (Intel Xeon).", "r²SCAN single point with exchange couplings (16 atoms, 420 k-points, spin-polarised): 19 min on 16 vCPUs (Intel Xeon).", "UppASD, classical Heisenberg Monte Carlo temperature scan with the model's ground state (4 spins and 1,844 couplings per cell, supercells of some thousands of spins): 9.4 min on 2 vCPUs (AMD EPYC).", "Together these used 5.4 vCPU-hours."]}}